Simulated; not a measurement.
{"formula": "YCuTeS", "space_group": "P2_1/c", "property": "point defect", "of": {"defect": "N on Te's site"}, "method": {"name": "HSE06 supercell at one k-point, with the atoms held where r²SCAN left them after a search in PBEsol, and corrected for its size", "program": "VASP 6.6.1, with our DFT code for the band gap and the permittivities, and pydefect 0.10.1 for the correction"}, "notes": ["Charges from +1 to −1 were calculated, in a supercell of 48 atoms whose images lie 9.7 Å apart. There, at one mean-value k-point, away from Γ, VASP relaxed eight defect structures with PBEsol, and then, with r²SCAN, the best at each charge that the defect held. A relaxation stops, often at its first step in the second functional, once it is predicted to gain under 4 meV more in the first or 8 meV in the second, and that gain is counted. One that runs out of steps may have up to 50 meV left. The size correction (after Kumagai and Oba) uses a static permittivity of 20 to 37 by axis.", "Only the nearest neighbours are listed, so longer bonds may be left out.", "A shallow level's depth isn't the hybrid's own, since the model takes its mass and permittivity from the study in r²SCAN.", "The remaining notes are on the crystal's structure and ground state.", "r²SCAN puts Cu's and Ag's filled d levels too high, so such a compound's gap is typically 0.6 to 1.1 eV too narrow, and can close.", "With spin–orbit coupling a gap in r²SCAN is usually too narrow, so it needn't be nearer the real one than the gap without."], "caution": "Some of these results are doubtful; see the notes after them.", "structure": {"cell": {"a": 6.309, "b": 7.42, "c": 7.441, "beta": 92.73}, "sites": [["Y", "4e", 0.1377, 0.0227, 0.2699], ["Cu", "4e", 0.4229, 0.6543, 0.4637], ["Te", "4e", 0.3791, 0.1115, 0.7242], ["S", "4e", 0.0774, 0.7322, 0.4993]], "relaxed_in": "r²SCAN", "starting_structure": "a guess, made by putting other elements into another crystal's structure, and relaxing or resizing it with learned potentials"}, "values": {"host_band_gap_eV": 1.13, "stable_charges": [0, -1], "transition_levels": [{"charges": "0/-1", "above_valence_band_eV": 0.01, "below_conduction_band_eV": 1.12, "kind": "shallow acceptor"}]}, "ground_state": {"method": "r²SCAN", "program": "our DFT code", "energy_above_hull_meV_per_atom": 35, "magnetic_order": "none"}, "notes_on_the_results": {"notes": ["VASP then ran HSE06 on two of the defect's structures and on the perfect cell, with the atoms held. Those are the states that were stable in r²SCAN or might become so, and the hybrid hasn't tested any other charge. The valence-band top is the perfect cell's highest level, moved by r²SCAN's step from its k-point to the true top, and the gap of 1.1 eV is HSE06's by our DFT code. These values leave out spin–orbit coupling, which narrows the ground state's gap by 0.10 eV.", "As the Fermi level rises through the gap, the defect's charge goes from 0 to −1. (0/−1) is shallow: no deeper state of its hole was found, and a hydrogen-like model with a calculated band mass of 0.52 free-electron masses binds it by roughly 0.01 eV. No positive state was found to be stable in the gap.", "Counting from the valence-band top, the study from r²SCAN's energies, in the same gap, has (0/−1) shallow, about 0.01 eV from the valence-band top by a hydrogen-like model.", "At a charge of −1, it has 3 Cu at 1.91 to 2.08 Å and 2 Y at 2.24 to 2.31 Å, where Te had 3 Cu at 2.59 to 2.66 Å and 3 Y at 3.14 to 3.41 Å (of which 1 Y is now 4.25 Å away), and lies 0.7 Å off the site, and one Cu atom has moved 1.2 Å towards the defect's site.", "In HSE06 some of the charge is in a band at a charge of 0, so that state is left out.", "These further numbers aren't settled. A state at a charge of 0 isn't counted, since some of the charge is in a band. If it is counted, then by HSE06's own states, at 0 and −1, (0/−1) lies 0.10 eV inside the valence band. The energy of so spread a hole depends on the cell. At its one k-point, the perfect crystal's highest filled level lies 0.20 eV below the valence-band top, and the hole gains up to 0.13 eV by exchange with itself."], "on_the_method": {"known_error": "Only two deep acceptors' levels were checked, which were 0.06 and 0.13 eV deeper than measured."}}, "run_times": {"this_property": ["Our DFT code, r²SCAN single point (16 atoms, 36 k-points): 15 s on 4 vCPUs (Intel Xeon).", "Our DFT code, HSE06 single point with band energies (16 atoms, 54 k-points, bands at 1 k-point): 4.4 min on 16 vCPUs (AMD EPYC).", "Our DFT code, HSE06 single point (16 atoms, 54 k-points): 3.6 min on 16 vCPUs (AMD EPYC).", "Our DFT code, r²SCAN single point with band energies (16 atoms, 54 k-points, bands at 4 k-points): 19 s on 4 vCPUs (Intel Xeon).", "Our DFT code, r²SCAN DFPT Γ-point phonons, permittivity and Born charges with their ground state (16 atoms, 108 k-points, 441-point k-mesh for the density and further k-points of its own for the field's response): 6.4 min on 16 vCPUs (AMD EPYC).", "pydefect, finite-size charge corrections, 8 runs: 2 to 3 s each on 4 vCPUs, summing to 17 s.", "Its runs, timed or not, include those on the perfect crystal, and the semilocal search for the defect's structures."]}}